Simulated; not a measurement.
{"property": "capture of carriers at a defect's level", "host": "α-Al₂O₃", "formula": "Al2O3", "space_group": "R-3c", "defect": "Zn on a site of Al", "symbol": "Zn_Al", "level": "(+1/0)", "series": ["Capture at the levels of Zn_Al in α-Al₂O₃", "Capture at the (+1/0) level of Zn_Al in α-Al₂O₃, alone and with a neighbouring defect", "Capture at the (+1/0) level of defects on a site of Al in α-Al₂O₃", "Capture at the (+1/0) level of Zn on a cation's site, in several hosts"], "method": "Every value is calculated by DFT, and not measured, in our plane-wave PAW DFT code. Each is under its method's name: the screened hybrid HSE06; DD-r²SCAN, which is r²SCAN with a share of 1/ε∞ = 0.322 of unscreened exact exchange; the middle-range hybrid HISS; or plain r²SCAN, whose gap is too narrow. The cell has 190 sites, on r²SCAN's lattice, with one mean-value k-point and smooth cutoffs centred on 510 eV (HSE06 and HISS) and 540 eV (DD-r²SCAN and r²SCAN). Each charge's start came from a search of many sites, shapes and spins in r²SCAN and HSE06, on an earlier build. HSE06 relaxed those starts. To find two states that a downhill path joins, one charge's structure is then given the other charge and relaxed. Each method relaxed both states at those spins, and followed each along the line through the minima, with closed shells kept unpolarised. Lower electronic states were searched for at both minima's structures, and not at the other points. The points take a looser SCF tolerance than the default, which moved a test's energy by under 0.2 meV. Where the carrier leaves its orbital on the defect, the difference of the two curves is extended as a straight line. Levels have Kumagai and Oba's correction (Phys. Rev. B 89, 195205), and count from that method's own band edges. The ions beyond the cell are added, as a second vibration that a point charge displaces, to the relaxation energies, Huang–Rhys factors, light, barriers and cross-sections. Cross-sections follow Alkauskas, Yan and Van de Walle (Phys. Rev. B 90, 075202), on each method's anharmonic curves. All take HSE06's electron–phonon coupling with the bands within 26 meV of the edge, uncorrected for the cell's charge, and a point charge's Sommerfeld factor at HSE06's harmonic mean mass. That analysis is by our own code. There is no spin–orbit coupling, dispersion term, vibrational entropy or narrowing of the gap by vibrations.", "lab_check": {"result": "This kind missed most of the marks that were set before it was compared with measurements. Only its levels passed. The figures are HSE06's, mostly for Si, Ge and GaN, and no gate oxide or silicon nitride was checked.", "levels": "Passed in HSE06 and DD-r²SCAN, and missed in the other two. 55 of 57 were found, and missed by 0.13 eV on average (10% of the gap), and by up to 0.67. DD-r²SCAN's missed by 0.13, HISS's by 0.18 and r²SCAN's by 0.28. Differences within a host missed by 0.14 eV, which is 90% of their mean size, though those over 0.2 eV had the right sign in 93% of pairs. The only three in oxides (Ga₂O₃ and ZnO) were all about 0.4 eV too shallow (34 to 71% of their depth). HSE06's gaps of GaN and AlN are 8% too narrow, and the other hybrids' 5 to 16% too wide. Oxides' gaps may be further off.", "relaxation_energies": "Missed. 20 were too large by 0.17 eV on average (53% of the measured mean), as an offset and not a factor, and the other hybrids' were larger still. In GaN about 0.07 eV of that comes from how the measured ones are defined. Changes within a host were good to 28%, and those over 0.1 eV had the right sign in 96% of pairs. Ten phonon energies were 37% too low, largely as they leave out the ions beyond the cell.", "light": "Missed. All 16 energies were too low, by 0.45 eV on average (17%; DD-r²SCAN's missed by 12% and HISS's by 11%) and by up to 1.3 in ZnO, though changes over 0.2 eV within a host all had the right sign. Ten widths in GaN were within 11% on average, but their order was unreliable.", "cross_sections": "Missed badly. 30 of 44 got a value. The 16 that release under three times their relaxation energy were off by a median factor of 10, and by up to 10⁵. The other 14 were off by a median factor of about 6,000, and by up to 10¹⁰ or more, nearly all too low, as were all 7 at attractive centres.", "barriers": "Missed. The cross-sections' own had a value for only 11, which missed by 0.02 eV on average, or as much as their size. Of the 16 classical barriers on the curves, 8 were under 0.1 eV, and the rest were 0.12 to 2.3 eV. So a high barrier or a small cross-section here doesn't show that the real capture is slow."}, "known_error": "A random sample, of 69 levels of 25 defects, was repeated in HSE06 in a cell about twice as large, at one k-point. In gaps over 2 eV the levels moved by 0.3% of the gap on average, the relaxation energies by 1.5% of their mean and the barriers by 5% of theirs. In narrower gaps those were 1.3%, 7% and 27%, the last mostly in a few cases. Cross-sections typically moved under twofold, but at worst by over 10⁵ (in Ge). By the later, fuller set of those repeats, about one in nine distances between the minima, and one in seven Huang–Rhys factors, moved by 10% or more. Searching 26 crossings in all coordinates changed their barriers by about 20% of their mean, and lowered 5 by over 0.1 eV. In a small cell, VASP's HSE06 repeated 172 sums of the two relaxation energies to 0.3% of their mean in the wider gaps, and to 0.5% in the narrower. In one more it ended in another electronic state, and was 55% higher. A barrier that rests on an extended curve is rough. Searching 61 defects again, with three times the random moves, found a lower state at 7 of their 183 stable charges (4%).", "definitions": "Q is the mass-weighted distance along the straight line from the higher charge's minimum (x = 0) to the lower's (x = 1). A charge's relaxation energy is its energy at the other's structure above its own minimum. Its phonon energy is from the cell's curvature along Q about that minimum, and its Huang–Rhys factor counts the phonons in its relaxation. A barrier on the curves is the least classical energy at which the two states meet, with the carrier at its band's edge. Tunnelling or a crossing off the line can make a real activation energy far lower, and a repulsive centre's field adds to it. Marcus's is (released − λ)²/4λ, for the mean relaxation energy λ, where the two are within twofold. A capture is inverted if it releases more than the final charge's relaxation energy. Light's energies are vertical ones, between the level and that band's edge. They're given where they lie in the gap and both charges keep the carrier on the defect, and don't show that it glows. A width is at half height, for a Gaussian. It takes one vibration along the line for all those in the cell, and so is narrower than they would give wherever soft and stiff ones both take part. A cross-section is for direct capture by many phonons alone, into one final structure, and is the coefficient over √(3kT/m), with the density-of-states mass. It leaves out capture through excited or hydrogen-like states, other vibrations, Auger capture and light, so a real one can be far larger. The carrier is taken to be in its band, though many oxides trap holes by themselves. A host's atom between the sites, with an empty site beside it, has sometimes just swung aside by about 1 Å, with its bonds whole. A small v is a vacancy.", "notes_with_values_in_HSE06_unless_they_name_another_method": ["Some of these results are doubtful; see the notes after them."], "band_gap_eV": {"HSE06": 8.11, "DD-r²SCAN": 10.15, "HISS": 9.45, "r²SCAN": 7.15}, "level_above_valence_band_eV": {"HSE06": 0.57, "DD-r²SCAN": 1.53, "HISS": 1.0, "r²SCAN": 0.24}, "distance_between_the_minima_u½Å": {"HSE06": 0.99, "DD-r²SCAN": 3.17, "HISS": 3.1, "r²SCAN": 0.8}, "longest_move_of_an_atom_Å": {"HSE06": 0.08, "DD-r²SCAN": 0.23, "HISS": 0.23, "r²SCAN": 0.06}, "part_of_each_relaxation_energy_from_ions_beyond_the_cell_eV": 0.39, "states": [{"charge": 1, "net_spin_μB": 2, "structure_in_HSE06": "One Zn lies on a 6-fold site of Al, with 6 O at 1.93 to 2.08 Å.", "relaxation_energy_eV": {"HSE06": 0.71, "DD-r²SCAN": 1.18, "HISS": 1.11, "r²SCAN": 0.57}, "phonon_energy_meV": {"HSE06": 54, "r²SCAN": 51}, "Huang_Rhys_factor": {"HSE06": 9.6, "r²SCAN": 7.2}}, {"charge": 0, "net_spin_μB": 1, "structure_in_HSE06": "One Zn lies on a 6-fold site of Al, with 6 O at 1.92 to 2.13 Å.", "relaxation_energy_eV": {"HSE06": 0.79, "DD-r²SCAN": 1.58, "HISS": 1.57, "r²SCAN": 0.61}, "phonon_energy_meV": {"HSE06": 60, "r²SCAN": 57}, "Huang_Rhys_factor": {"HSE06": 10.0, "r²SCAN": 7.4}}], "electron_capture": {"reaction": "Zn_Al(+1) + e⁻ → Zn_Al(0)", "centre": "attractive", "energy_released_eV": {"HSE06": 7.55, "DD-r²SCAN": 8.62, "HISS": 8.44, "r²SCAN": 6.91}, "barrier_rests_on_an_extended_curve_in": "HSE06 and r²SCAN", "barrier_on_the_curves_eV": {"HSE06": "over 2.5", "r²SCAN": "over 2.5"}, "Marcus's_barrier_eV": {"HSE06": "over 2.5", "DD-r²SCAN": "over 2.5", "HISS": "over 2.5", "r²SCAN": "over 2.5"}, "emitted_light_eV": {"HSE06": 6.76, "DD-r²SCAN": 7.04, "HISS": 6.88, "r²SCAN": 6.3}, "absorbed_light_that_frees_the_carrier_eV": {"DD-r²SCAN": 9.79}, "doubts_on_the_cross_section": "In HSE06 the capture releases over three times its relaxation energy, where one vibration gives far too little, and other routes usually take over. An attractive centre often captures much faster through its hydrogen-like states.", "direct_multiphonon_cross_section_at_300_K_cm²": {"HSE06": "under 1e-24", "r²SCAN": "under 1e-24"}, "in_HSE06": {"coupling_eV_per_u½Å": 0.019, "coupling_taken_at": "Zn_Al(0)", "Sommerfeld_factor_at_300_K": 10.0}}, "hole_capture": {"reaction": "Zn_Al(0) + h⁺ → Zn_Al(+1)", "centre": "neutral", "energy_released_eV": {"HSE06": 0.57, "DD-r²SCAN": 1.53, "HISS": 1.0, "r²SCAN": 0.24}, "barrier_on_the_curves_eV": {"HSE06": 0.01, "r²SCAN": 0.05}, "Marcus's_barrier_eV": {"HSE06": 0.01, "DD-r²SCAN": 0.0, "HISS": 0.02, "r²SCAN": 0.05}, "emitted_light_eV": {"DD-r²SCAN": 0.36}, "absorbed_light_that_frees_the_carrier_eV": {"HSE06": 1.36, "DD-r²SCAN": 3.11, "HISS": 2.57, "r²SCAN": 0.85}, "doubts_on_the_cross_section": "The coupling was taken at a minimum beyond the stretch over which the curves follow one orbital, so it may be another orbital's. The coupling is that of one of several orbitals of nearly the same energy, so the carrier's own may differ.", "direct_multiphonon_cross_section_at_300_K_cm²": {"HSE06": 1.2e-15, "r²SCAN": 2.9e-16}, "in_HSE06": {"coupling_eV_per_u½Å": 0.022, "coupling_taken_at": "Zn_Al(+1)", "Sommerfeld_factor_at_300_K": 1.0, "coefficient_at_300_K_cm³_per_s": 9.8e-09, "cross_section_cm²": {"150 K": 1.8e-15, "450 K": 9.4e-16}, "its_activation_energy_near_300_K_eV": -0.02}}, "agreement_between_methods": {"the_level_lies": {"in the gap's lower half": "HSE06, DD-r²SCAN, HISS and r²SCAN"}, "the_lower_barrier_on_the_curves_is": {"the hole's": "HSE06 and r²SCAN"}, "the_electron's_capture_is": {"inverted": "HSE06, DD-r²SCAN, HISS and r²SCAN"}, "the_hole's_capture_is": {"not inverted": "HSE06, HISS and r²SCAN", "inverted": "DD-r²SCAN"}}, "atoms_in_HSE06": {"orbital_that_takes_the_carrier": "By Löwdin's projections at x = 0.5 and one k-point, which can make like atoms differ, it has 24% on O6 (mostly p), 19% on O5 (mostly p), 14% on O3 (mostly p), 11% on O2 (mostly p) and 8% on Zn1 (mostly d), and 4% on the half of the atoms that is furthest from the defect.", "bonds_and_near_distances_that_change_most_Å_from_+1_to_0": ["Al4–O5 1.901 → 1.836", "Al5–O6 1.901 → 1.836", "Al3–O7 1.935 → 1.996", "O6–Al1 1.988 → 1.928", "Al3–O6 1.900 → 1.844", "Al2–O5 1.900 → 1.847"], "columns": "atom | place at x = 0, in Å from the defect's middle | move to x = 1, in Å | moments at x = 0 and 1, in μB | Bader charges likewise", "nearest_atoms": ["Zn1 | 0.00 0.00 0.00 | 0.01 -0.01 -0.04 | 0.21 0.14 | 1.49 1.46", "O1 | 0.97 1.46 -0.80 | 0.01 0.00 -0.02 | 0.14 0.13 | -1.51 -1.53", "O2 | -1.75 0.11 -0.80 | -0.02 0.00 -0.01 | 0.14 0.06 | -1.51 -1.59", "O3 | 0.78 -1.57 -0.80 | 0.00 -0.04 -0.03 | 0.14 0.03 | -1.52 -1.62", "O4 | -0.71 -1.31 1.45 | -0.02 -0.01 -0.02 | 0.33 0.36 | -1.39 -1.36", "O5 | 1.49 0.04 1.45 | 0.01 -0.02 -0.01 | 0.33 0.07 | -1.39 -1.61", "O6 | -0.78 1.27 1.45 | 0.00 0.02 0.01 | 0.33 0.04 | -1.38 -1.64", "Al1 | 0.00 0.00 2.76 | 0.01 0.03 -0.07 | 0.01 0.00 | 2.59 2.59", "Al2 | 2.41 1.41 0.50 | -0.03 -0.04 0.04 | 0.00 0.00 | 2.59 2.59", "Al3 | -2.43 1.38 0.50 | 0.05 -0.01 0.03 | 0.00 0.00 | 2.59 2.59", "Al4 | 2.40 -1.42 2.24 | -0.02 0.04 -0.01 | 0.01 0.00 | 2.59 2.59", "Al5 | 0.03 2.79 2.24 | -0.03 -0.03 -0.01 | 0.01 0.00 | 2.59 2.59", "O7 | -3.86 1.38 -0.80 | -0.01 0.01 0.01 | 0.02 0.01 | -1.71 -1.72"]}, "curves_in_HSE06": {"columns": "x | Q in u½Å | the cell's energy in eV above its own minimum, of Zn_Al(+1) | of Zn_Al(0). Brackets mark a point that the curve leaves out, as one charge's electrons are changing their state there or before it, and a dash one that wasn't obtained.", "points": ["-2.71 | -2.67 | 2.604 | –", "-2.00 | -1.97 | 1.404 | –", "-1.32 | -1.30 | 0.605 | –", "-0.65 | -0.64 | 0.145 | (0.914)", "0.00 | 0.00 | 0.000 | (0.397)", "0.25 | 0.25 | 0.021 | 0.233", "0.50 | 0.49 | 0.082 | 0.104", "0.75 | 0.74 | 0.182 | 0.026", "1.00 | 0.99 | 0.318 | 0.000", "1.58 | 1.56 | (0.742) | 0.143", "2.18 | 2.15 | (1.244) | 0.606", "2.79 | 2.75 | – | 1.406", "3.42 | 3.37 | – | 2.604"]}, "host_crystal": {"primitive_cell_Å": ["-4.7596 0.0000 0.0000", "2.3798 -4.1219 0.0000", "-2.3798 1.3740 4.3321"], "supercell_matrix": [[-2, -3, -1], [0, 2, -1], [3, 0, -1]], "nearest_image_Å": 12.7, "means_over_directions_in_r²SCAN": {"optical_permittivity": 3.1, "static_permittivity": 10.1, "mean_longitudinal_optical_phonon_meV": 108}, "masses_of_one_band_and_valley_in_HSE06": {"electron": {"density_of_states": 0.38, "harmonic_mean": 0.38}, "hole": {"density_of_states": 2.1, "harmonic_mean": 0.9}}}, "notes_on_the_results": {"notes_with_values_in_HSE06_unless_they_name_another_method": ["In HSE06 and r²SCAN the carrier changes its orbital on the defect between the minima. The curves keep to one orbital, so barriers beyond that change are less sure.", "In DD-r²SCAN and HISS an atom ended over 0.25 Å from its start, so the values are for another structure than HSE06's.", "In DD-r²SCAN and HISS the two states didn't keep one localised orbital and their own minima along the line, so there are no curves.", "In r²SCAN a second electron changes its orbital between the two states, so a real capture probably passes through an excited state."]}, "run_times": ["HSE06 relaxation and search for lower electronic states in our DFT code, 2 runs (190 atoms): 237 to 365 s each on 32 vCPUs (AMD EPYC).", "HSE06 relaxation and search for lower electronic states in our DFT code (190 atoms): 33 s on one H100.", "HSE06 in our DFT code: both charges' relaxations, the points of both curves, and the searches for lower electronic states (190 atoms): 181 s on one H100.", "HSE06 relaxation of the perfect supercell, and band edges in the primitive cell, in our DFT code (190 atoms): 22 s on one H200.", "HSE06 electron–phonon couplings with the band edges in our DFT code (190 atoms): 146 s on one H100.", "DD-r²SCAN in our DFT code: both charges' relaxations, the points of both curves, and the searches for lower electronic states (190 atoms): 326 s on one H100.", "DD-r²SCAN relaxation of the perfect supercell, and band edges in the primitive cell, in our DFT code (190 atoms): 14 s on one H200.", "HISS in our DFT code: both charges' relaxations, the points of both curves, and the searches for lower electronic states (190 atoms): 271 s on one H100.", "HISS relaxation of the perfect supercell, and band edges in the primitive cell, in our DFT code (190 atoms): 28 s on one H200.", "r²SCAN in our DFT code: both charges' relaxations, the points of both curves, and the searches for lower electronic states (190 atoms): 981 s on 32 vCPUs (AMD EPYC 9755).", "r²SCAN relaxation of the perfect supercell, and band edges in the primitive cell, in our DFT code (190 atoms): 12 s on 32 vCPUs (AMD EPYC)."]}